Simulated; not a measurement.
{"material": "amorphous Al₆₄Si₂₄Zr₁₂ oxide", "family": "amorphous high-κ oxides", "design": {"base": "Al", "second": "Zr", "second_percent": 12, "third": "Si", "third_percent": 24, "fourth": null, "fourth_percent": 0, "nitrogen": 0}, "nominal_atomic_percent": {"Al": 23.88, "O": 62.69, "Si": 8.96, "Zr": 4.48}, "method": "One cell of this glass, which learned potentials quenched from the melt and DFT then relaxed. One cell's values scatter about the glass's. Springs kept the hot anions from pairing. So fast a quench leaves more disorder than a real glass has, and the composition may really crystallise or unmix. VASP then calculated the cells in r²SCAN+rVV10 at one k-point, without spin. A cell counts as relaxed if no force is over 0.15 eV/Å. A learned potential proposes how the ions follow a strain or a field, and directions in which it slides are pinned. That can leave one cell's modulus a fifth too high. The moduli are Voigt's averages, an upper bound. Neighbours are counted within 1.32 times the cation's usual distance to its three nearest anions, and their means are over the cations. The mean bond length averages each kind of bond's median. The formation energy is from the elements' crystals and molecules, whose runs had their own cutoff and k-meshes, with no correction. The electrons' responses are plain r²SCAN's. The spectrum is of independent electrons on a finer mesh, with the empty bands raised by HSE06's shift. Tauc's line is fitted where α is 30,000 to 200,000 per cm, and no gap is given where it ends well below the cells' lowest transitions. The index is at 633 nm, from ε∞ in a finite field, with that spectrum's dispersion.", "check_against_measurements": {"summary": "Against measurements on dense films and bulk glasses of oxides and oxynitrides, this method's mean error, and its root-mean-square error in a change, were: density 1% low and 5% (45 cases); Young's modulus 18% low and 21% (29 cases); index 1% high and 3% (34 cases); dielectric constant κ 3% low and 37% (76 cases); Tauc gap 13% low and 23% (31 cases, and 1 with no value). Over amorphous materials of all sorts, they were 1% high and 2% for 50 bond lengths, and 1% high and 13% for 53 coordination numbers. No formation energy or thermal conductivity was compared.", "properties": {"density": {"bar": "met", "least_change_taken_as_resolved": "12%"}, "Young's modulus": {"bar": "missed, with an error in a change of 21% (23% among films), against a bar of 11% and 64% for predicting no change", "least_change_taken_as_resolved": "26%"}, "refractive index": {"bar": "missed, with an error in a change of 4.1% among films, against a bar of 3.5% and 19% for predicting no change", "least_change_taken_as_resolved": "7%"}, "dielectric constant κ": {"bar": "missed, with an error in a change of 37% (45% among films), against a bar of 15% and 90% for predicting no change", "least_change_taken_as_resolved": "57%"}, "Tauc gap": {"bar": "missed, with an error in a change of 23%, against a bar of 9% and 39% for predicting no change", "least_change_taken_as_resolved": "26%"}, "mean bond length": {"bar": "missed, with an error in a change of 2.7% among films, against a bar of 2% and 22% for predicting no change", "least_change_taken_as_resolved": "4%"}, "mean coordination number": {"bar": "missed, with an error in a change of 13% (15% among films), against a bar of 10% and 69% for predicting no change", "least_change_taken_as_resolved": "17%"}}}, "atoms_in_the_cell": {"Al": 24, "O": 62, "Si": 9, "Zr": 4}, "density_g_per_cm3": 3.12, "youngs_modulus_gpa": 117.596, "mean_coordination": 4.486, "mean_bond_length_angstrom": 1.804, "formation_energy_ev_per_atom": -3.188, "static_dielectric_constant": 7.327, "refractive_index": 1.666, "tauc_gap_ev": 5.829, "bulk_modulus_gpa": 79.784, "shear_modulus_gpa": 46.876, "electronic_dielectric_constant": 2.731, "hse06_gap_between_levels_at_gamma_ev": 5.536, "failures": [], "structure_from_the_learned_potential": {"cubic_cell_side_angstrom": 10.649, "positions_angstrom": {"Al": [[9.748, 10.584, 3.331], [8.085, 10.592, 9.829], [5.24, 7.989, 4.937], [0.121, 7.584, 3.67], [10.007, 2.695, 9.618], [4.651, 0.273, 5.807], [4.253, 8.428, 1.905], [4.15, 5.833, 3.774], [1.3, 7.585, 6.774], [3.352, 7.252, 10.219], [8.326, 8.432, 5.033], [9.552, 6.072, 8.267], [2.721, 9.9, 10.172], [4.394, 2.863, 2.987], [9.142, 5.622, 5.54], [0.538, 9.817, 5.54], [1.702, 3.787, 0.863], [10.508, 9.48, 0.898], [6.075, 6.025, 1.204], [5.32, 0.649, 0.924], [4.346, 8.229, 7.707], [2.906, 1.966, 9.912], [3.702, 5.67, 6.367], [8.656, 7.64, 0.106]], "O": [[1.607, 5.473, 0.73], [1.106, 8.17, 5.056], [10.415, 4.438, 5.222], [10.546, 6.548, 6.948], [3.734, 0.626, 0.2], [9.356, 2.738, 0.803], [10.327, 5.328, 9.625], [5.65, 0.303, 4.373], [7.941, 10.568, 2.841], [1.176, 2.615, 10.269], [5.802, 5.635, 2.927], [5.824, 7.457, 8.212], [7.578, 6.705, 0.968], [6.736, 8.63, 4.144], [3.393, 4.386, 2.912], [8.275, 2.525, 6.64], [5.062, 1.534, 6.921], [5.583, 3.414, 4.164], [0.882, 9.222, 7.31], [9.623, 1.876, 3.603], [0.115, 0.668, 6.394], [8.429, 7.287, 8.982], [10.424, 0.568, 1.662], [6.22, 3.844, 7.703], [3.804, 4.017, 6.798], [0.937, 9.919, 10.201], [2.479, 0.702, 8.76], [3.216, 1.601, 3.219], [0.066, 2.664, 7.946], [0.688, 6.07, 3.108], [6.841, 0.95, 10.645], [0.826, 3.165, 2.252], [3.843, 5.626, 9.509], [5.471, 9.827, 2.005], [8.249, 3.341, 9.282], [0.978, 0.119, 4.022], [9.257, 7.07, 4.497], [4.173, 7.719, 3.502], [3.377, 3.403, 0.45], [2.88, 8.71, 0.898], [4.318, 2.931, 9.05], [7.331, 9.645, 8.59], [2.946, 0.365, 5.546], [4.81, 9.144, 6.241], [3.74, 8.783, 9.22], [8.548, 5.036, 7.276], [10.352, 8.93, 2.6], [9.492, 0.917, 9.385], [8.794, 9.39, 0.247], [9.433, 9.752, 4.93], [2.708, 5.658, 4.932], [7.761, 7.925, 6.558], [5.506, 2.205, 1.703], [1.491, 2.563, 4.946], [3.036, 7.132, 7.117], [4.726, 7.079, 0.846], [10.374, 7.476, 0.459], [7.704, 4.935, 4.803], [7.53, 3.885, 2.341], [5.829, 4.499, 0.162], [1.706, 7.162, 9.484], [5.062, 6.315, 5.413]], "Si": [[4.36, 4.27, 10.091], [4.861, 3.013, 7.425], [0.691, 6.355, 10.416], [2.178, 1.181, 4.386], [6.744, 4.42, 3.68], [10.201, 2.121, 2.104], [7.272, 8.129, 8.065], [7.806, 3.618, 7.698], [6.529, 10.114, 3.35]], "Zr": [[1.394, 4.503, 3.941], [0.567, 0.34, 8.351], [7.253, 2.954, 0.666], [10.189, 2.519, 5.995]]}}, "structure_relaxed_by_dft": {"cubic_cell_side_angstrom": 10.63, "positions_angstrom": {"Al": [[9.734, 10.566, 3.325], [8.065, 10.581, 9.812], [5.23, 7.969, 4.927], [0.126, 7.568, 3.654], [9.989, 2.704, 9.608], [4.656, 0.265, 5.798], [4.225, 8.414, 1.905], [4.134, 5.82, 3.767], [1.298, 7.569, 6.765], [3.333, 7.23, 10.204], [8.309, 8.408, 5.016], [9.54, 6.056, 8.262], [2.715, 9.887, 10.149], [4.377, 2.861, 2.978], [9.124, 5.623, 5.542], [0.534, 9.798, 5.533], [1.715, 3.794, 0.865], [10.493, 9.468, 0.895], [6.063, 6.016, 1.206], [5.306, 0.653, 0.927], [4.347, 8.212, 7.697], [2.905, 1.966, 9.891], [3.699, 5.653, 6.365], [8.647, 7.63, 0.117]], "O": [[1.647, 5.485, 0.728], [1.102, 8.152, 5.045], [10.385, 4.43, 5.205], [10.525, 6.525, 6.929], [3.723, 0.626, 0.201], [9.342, 2.742, 0.804], [10.308, 5.309, 9.626], [5.644, 0.304, 4.359], [7.932, 10.552, 2.822], [1.176, 2.623, 10.252], [5.785, 5.62, 2.925], [5.821, 7.433, 8.199], [7.57, 6.696, 0.98], [6.724, 8.608, 4.131], [3.379, 4.383, 2.894], [8.252, 2.508, 6.633], [5.06, 1.517, 6.92], [5.55, 3.411, 4.173], [0.868, 9.202, 7.299], [9.611, 1.872, 3.604], [0.127, 0.673, 6.379], [8.427, 7.277, 8.975], [10.414, 0.571, 1.657], [6.2, 3.85, 7.68], [3.776, 3.995, 6.787], [0.934, 9.909, 10.181], [2.473, 0.706, 8.735], [3.206, 1.593, 3.193], [0.06, 2.671, 7.933], [0.695, 6.062, 3.078], [6.821, 0.946, 10.628], [0.828, 3.171, 2.243], [3.843, 5.621, 9.471], [5.457, 9.804, 1.997], [8.228, 3.343, 9.271], [0.975, 0.113, 4.01], [9.245, 7.053, 4.477], [4.157, 7.705, 3.501], [3.382, 3.398, 0.449], [2.852, 8.685, 0.895], [4.32, 2.921, 9.037], [7.321, 9.63, 8.566], [2.952, 0.359, 5.53], [4.816, 9.124, 6.233], [3.735, 8.766, 9.206], [8.532, 5.029, 7.269], [10.337, 8.917, 2.594], [9.466, 0.927, 9.371], [8.778, 9.379, 0.248], [9.413, 9.733, 4.924], [2.698, 5.639, 4.933], [7.766, 7.894, 6.546], [5.498, 2.204, 1.709], [1.491, 2.558, 4.932], [3.036, 7.128, 7.095], [4.707, 7.064, 0.85], [10.367, 7.473, 0.46], [7.684, 4.937, 4.809], [7.518, 3.872, 2.354], [5.824, 4.497, 0.169], [1.696, 7.144, 9.44], [5.054, 6.294, 5.401]], "Si": [[4.36, 4.266, 10.068], [4.848, 3.0, 7.411], [0.698, 6.347, 10.4], [2.177, 1.172, 4.37], [6.724, 4.41, 3.689], [10.187, 2.123, 2.101], [7.27, 8.107, 8.052], [7.785, 3.613, 7.686], [6.521, 10.092, 3.335]], "Zr": [[1.384, 4.494, 3.935], [0.56, 0.349, 8.339], [7.242, 2.95, 0.67], [10.168, 2.52, 5.983]]}}, "run_times": ["melt and quench on the learned potential PET-MAD-S 1.6 (with VASP's single points, to correct its pressure), 6 runs (99 to 102 atoms): 3,832 to 7,801 s each on 4 vCPUs (AMD EPYC, Intel Xeon).", "r²SCAN+rVV10 relaxation in VASP, 6 runs (99 to 102 atoms): 264 to 394 s each on 16 vCPUs (AMD EPYC, Intel Xeon).", "r²SCAN response to a field in VASP, 4 runs (99 to 102 atoms): 1,006 to 1,600 s each on 16 vCPUs (AMD EPYC, Intel Xeon).", "r²SCAN+rVV10 force constants in VASP, 4 runs (99 to 102 atoms): 396 to 691 s each on 16 vCPUs (AMD EPYC, Intel Xeon).", "r²SCAN+rVV10 elastic constants in VASP, 6 runs (99 to 102 atoms): 562 to 1,299 s each on 16 vCPUs (AMD EPYC, Intel Xeon).", "HSE06 levels in VASP, 4 runs (99 to 102 atoms): 119 to 196 s each on 16 vCPUs (AMD EPYC).", "r²SCAN optical spectrum in VASP, 4 runs (99 to 102 atoms): 531 to 594 s each on 16 vCPUs (AMD EPYC, Intel Xeon)."]}